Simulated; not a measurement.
{"film": "amorphous In–Ga–Zn oxide (In:Ga:Zn = 1:1:4)", "defect": "one H in an oxygen vacancy", "method": "Plane-wave PAW DFT in VASP 6.6.1, with the potentials In_d, Ga_d_GW, Zn, O and H, at 450 eV, in a periodic amorphous cell of about 72 metal atoms, made self-consistent at the one k-point (¼, ¼, ¼). Each run begins with a rough one in PBEsol, which in a charged cell gives a BRMIX warning, as it starts from neutral atoms. Every run is a single point at a structure that r²SCAN relaxed in our DFT code, in a cell that a learned potential had quenched. A defect's structure is a minimum from a search about one site. It needn't be the lowest there, nor its charge the stable one. The cell has one defect for about 100 O, and a uniform background cancels any charge. Its O are matched to the perfect film's by the least movement, which also names any vacant site, and a distance from the defect is from the nearest of that site and its H. r²SCAN and LAK are meta-GGAs, and HSE06 is a screened hybrid. A quadrupole coupling, as NMR sees it, is C_Q = eQV_zz/h, where V_zz is the largest principal value in size of the electric field gradient at the nucleus, with the atoms at rest and no spin. η is that tensor's asymmetry, from 0 to 1, and near 1 the sign of C_Q means little. Q is 2.85783 for ²H, −25.58 for ¹⁷O, 772 for ¹¹⁵In, 107 for ⁷¹Ga and 122 for ⁶⁷Zn, in mb (Pyykkö, Mol. Phys. 116, 1328, 2018), the last good to 8%. The cores are frozen, so their polarisation is left out. The atoms described are any H, any hydroxyl's O, the nearest metal to any H on metal and, where electrons are trapped, the nearby metal or pair of metals whose spheres gain most s electrons in r²SCAN. Beside an H, those must also match the metals that hold the electrons in our DFT code. If that leaves no O or no metal, the most changed one is added, which is that within 4 Å whose 1s level the defect moves most, up or down. In, Ga and Zn count as bonded to O within 2.65, 2.35 and 2.5 Å, and to H within 2.45, 2.2 and 2.25, and H to O within 1.3.", "film's_making": "The film is modelled by 6 cubic, periodic and stoichiometric cells of 156 atoms, with no surface and no hydrogen of their own. A learned potential cooled each from a melt, at 10 K/ps from 1,900 to 700 K, at no pressure. 2 more of this film's cells were dropped for beginning to crystallise. r²SCAN relaxed the cells to zero pressure, though a cube keeps a shear stress of about 1 GPa, and aged them: it put a vacancy (neutral, and +2) or a proton at each O, or a hydride beside each metal atom, relaxed, undid that and relaxed again, and kept any form that was over 0.04 eV lower with no O–O or metal–metal bond. A wider search can still find lower ones. A sputtered or ALD film isn't made so, and its structure may differ.", "known_errors": "Against PySCF's r²SCAN with all electrons in 11 small molecules, the gradients at In, Ga and Zn were on average 10 to 12% too small with the usual potentials, and 2 to 4% with semicore ones, which free the next s and p shells. With either they were about 4% too small at O, and 3% too large at H. In four cells of amorphous InGaZnO₄, semicore potentials raised In's by 10%, Ga's by 9% and Zn's by 4%. No value here is corrected for that. In five defects' cells with the usual potentials, a cutoff of 600 eV or four k-points moved an element's in r²SCAN by under 1% on average. No larger cell was tried, and no second code has repeated a film.", "lab_check": "Against seven measured couplings of Zn, Ga and O in crystalline oxides and hydroxides, r²SCAN's median miss was 20%, which misses our bar of 15%, LAK's 20% and HSE06's 18%. r²SCAN's were 20 to 26% too small at three Ga, 43% at the one Zn, and up to 17% too large at three O. With semicore potentials, which we tried afterwards, its median miss was 18%. We found none at In or H, or in a film.", "series": "Quadrupole couplings: single H atoms in oxygen vacancies in amorphous In–Ga–Zn oxide (In:Ga:Zn = 1:1:4)", "cell": {"name": "cell 1, site 131", "atoms_with_no_defect": "In12 Ga12 Zn48 O84", "side_Å": 12.49, "film's_density_g/cm³": 5.7}, "charge": "−1", "hydrogen_is": "H on metal", "metals_about_the_vacant_site_in_the_perfect_film": "Zn4", "atoms_within_4_Å_of_the_defect_or_described_below,_by_their_numbers_in_this_cell,_xyz_in_Å": "the vacant site: 1.93 0.57 -3.70; H 155: 0.00 0.00 0.00; Zn 70: 1.14 1.64 -2.94; Zn 24: -1.19 0.93 0.45; Zn 49: 1.76 1.19 -5.23; Zn 33: -0.34 -1.27 -1.07; O 97: 1.21 -0.02 -1.88; In 10: 2.44 -1.37 -2.98; Zn 55: 2.43 0.51 -0.39; O 87: -0.85 0.40 2.35; O 88: -1.04 -2.40 0.52; O 106: 3.86 0.23 -1.88; Zn 64: 3.90 2.04 -2.56; Zn 57: -0.89 -1.54 2.25; O 143: 2.00 1.87 0.99; Zn 63: 0.96 1.23 2.49; O 89: -0.77 2.84 0.53; O 135: 0.30 0.40 6.21; O 126: 2.30 2.95 -1.81; O 116: 0.65 -2.25 -3.97; O 108: -3.04 0.75 -0.14; O 113: 1.09 -2.66 -1.32; O 138: 4.55 2.53 -4.27; O 90: -1.96 -1.64 -2.14; O 124: 3.19 -2.34 -4.81; O 145: 2.32 2.68 6.12; O 72: 3.21 -0.81 0.93; O 149: -0.73 2.59 -2.81; O 118: 0.91 -2.47 2.27; O 100: 4.17 0.10 6.13; Zn 26: 1.14 3.33 -0.10; Zn 41: -3.46 -0.87 -1.08; Zn 59: -1.18 -1.49 -3.96; In 0: 0.96 -3.58 0.51; Ga 14: 2.48 -1.50 2.50; Ga 13: -1.27 1.11 -5.77; Zn 27: -1.25 3.53 -1.20; Ga 12: 3.72 3.58 -5.57; Ga 15: 4.58 -1.58 -5.72", "about_this_form": ["A wider search in r²SCAN has since found a lower form at this site and charge.", "In r²SCAN this form's highest filled level lies over the conduction edge or within 0.3 eV of it, so in a larger cell the band may take its electrons.", "Its H is bonded as at charge +1, and metals nearby trap the two further electrons. Except in Ga-rich films with no In, such forms nearly always lie over their site's form at +1 in HSE06, even with the Fermi level at the conduction edge."], "nuclei": [{"nucleus": "²H of atom 155", "is": "an H on metal", "neighbours_(and_how_many_O_each_metal_has)": "Zn at 1.58 Å (3 O), Zn at 1.70 Å (4 O); nearest O at 2.24 and 2.53 Å", "C_Q_MHz": {"r²SCAN": 0.068, "LAK": 0.069, "HSE06": 0.069}, "η": {"r²SCAN": 0.53, "LAK": 0.53, "HSE06": 0.55}}, {"nucleus": "¹⁷O of atom 97", "is": "the most changed O within 4 Å", "neighbours_(and_how_many_O_each_metal_has)": "Zn at 1.97 Å (3 O), Zn at 1.99 Å (4 O), In at 2.12 Å (6 O), Zn at 2.15 Å (4 O); H at 2.24 Å", "from_the_defect_Å": 2.04, "in_the_perfect_film": "Zn at 1.97 Å (4 O), Zn at 1.99 Å (4 O), Zn at 1.99 Å (4 O), Zn at 2.08 Å (4 O)", "moved_from_there_Å": 1.32, "in_the_perfect_film_in_r²SCAN": {"C_Q_MHz": -2.51, "η": 0.29}, "C_Q_MHz": {"r²SCAN": 1.97, "LAK": 2.03, "HSE06": 2.04}, "η": {"r²SCAN": 0.57, "LAK": 0.46, "HSE06": 0.71}}, {"nucleus": "⁶⁷Zn of atom 24", "is": "the nearest metal to an H on metal", "neighbours": "O at 1.95, 1.96 and 2.00 Å; H at 1.58 Å; nearest metal Zn at 2.81 Å", "from_the_defect_Å": 1.58, "in_the_perfect_film": "O at 1.95, 1.97, 1.98 and 1.99 Å; nearest metal Zn at 2.85 Å", "moved_from_there_Å": 0.23, "in_the_perfect_film_in_r²SCAN": {"C_Q_MHz": 2.8, "η": 0.41}, "C_Q_MHz": {"r²SCAN": 14.2, "LAK": 14.5, "HSE06": -14.9}, "η": {"r²SCAN": 0.98, "LAK": 0.99, "HSE06": 0.97}}, {"nucleus": "⁶⁷Zn of atom 49", "is": "a metal with a share of the trapped electrons", "neighbours": "O at 1.96 and 1.97 Å; nearest metal Zn at 2.42 Å", "from_the_defect_Å": 1.66, "in_the_perfect_film": "O at 1.94, 1.94, 1.96 and 2.13 Å; nearest metal Zn at 3.12 Å", "moved_from_there_Å": 0.63, "s_electrons_gained_in_r²SCAN": 0.16, "in_the_perfect_film_in_r²SCAN": {"C_Q_MHz": 17.9, "η": 0.38}, "C_Q_MHz": {"r²SCAN": 38.0, "LAK": 38.8, "HSE06": 38.8}, "η": {"r²SCAN": 0.3, "LAK": 0.33, "HSE06": 0.35}}, {"nucleus": "⁶⁷Zn of atom 70", "is": "a metal with a share of the trapped electrons", "neighbours": "O at 1.97, 2.09 and 2.11 Å; nearest metal Zn at 2.42 Å", "from_the_defect_Å": 1.53, "in_the_perfect_film": "O at 1.95, 1.97, 1.99 and 2.06 Å; nearest metal Zn at 2.71 Å", "moved_from_there_Å": 0.62, "s_electrons_gained_in_r²SCAN": 0.08, "in_the_perfect_film_in_r²SCAN": {"C_Q_MHz": 11.5, "η": 0.98}, "C_Q_MHz": {"r²SCAN": 13.2, "LAK": 13.8, "HSE06": 14.1}, "η": {"r²SCAN": 0.65, "LAK": 0.65, "HSE06": 0.65}}], "other_atoms_within_4_Å": {"columns": "the atom (and its neighbours), its distance from the defect in Å, C_Q in MHz in the perfect film in r²SCAN, the same here in r²SCAN, LAK and HSE06, and η here in r²SCAN", "rows": ["Zn 33 (4 O and 1 H, was 4 O) 1.70 14.8 8.4 8.7 8.6 0.66", "In 10 (6 O) 2.13 -230 287 283 300 0.80", "Zn 55 (4 O) 2.51 19.6 21.8 22.4 22.2 0.84", "O 87 (Zn4) 2.53 -1.72 -1.24 -1.18 -1.28 0.54", "O 88 (InZn3) 2.67 2.51 2.71 2.64 2.73 0.03", "O 106 (InZn3) 2.67 -2.68 1.59 1.52 1.68 0.74", "Zn 64 (4 O) 2.71 -23.8 27.9 28.5 28.3 0.71", "Zn 57 (4 O) 2.86 23.1 23.8 24.3 24.4 0.93", "O 143 (InZn3) 2.91 2.79 2.82 -2.70 2.94 0.99", "Zn 63 (4 O) 2.94 -13.9 -14.5 -14.8 -15.1 0.68", "O 89 (Zn4) 2.99 -2.15 -2.20 -2.14 -2.24 0.67", "O 135 (GaZn2) 3.06 5.26 5.07 4.72 5.24 0.47", "O 126 (InZn3) 3.06 3.49 2.88 2.72 3.03 0.45", "O 116 (In3Zn) 3.11 -2.07 -2.23 -2.20 -2.22 0.39", "O 108 (Zn4) 3.14 2.04 -2.33 -2.12 -2.44 0.65", "O 113 (In3Zn) 3.16 -2.28 2.45 2.29 2.62 0.53", "O 138 (GaZn3) 3.33 2.67 2.85 2.71 2.97 0.52", "O 90 (InZn3) 3.34 2.63 2.94 2.78 3.05 0.62", "O 124 (In2Ga) 3.36 4.22 4.74 4.42 4.98 0.17", "O 145 (Ga2Zn) 3.43 5.47 4.94 4.62 5.16 0.59", "O 72 (GaZn3) 3.43 -1.94 -2.21 -2.06 -2.35 0.56", "O 149 (GaZn3) 3.46 2.05 2.21 2.19 2.22 0.62", "O 118 (InGaZn2) 3.47 2.23 2.48 2.43 2.56 0.27", "O 100 (GaZn2, was GaZn3) 3.51 -2.22 3.87 3.68 4.06 0.65", "Zn 26 (5 O) 3.52 6.0 -8.9 -9.1 -8.9 0.63", "Zn 41 (4 O) 3.73 -19.0 -20.7 -20.9 -21.7 0.49", "Zn 59 (4 O) 3.74 14.7 -14.7 -15.0 -15.2 0.70", "In 0 (5 O) 3.75 156 200 199 208 0.27", "Ga 14 (4 O) 3.83 -14.6 -14.3 -14.4 -14.9 0.77", "Ga 13 (4 O) 3.85 -13.5 -13.7 -13.8 -14.5 0.59", "Zn 27 (4 O) 3.93 15.0 16.7 17.1 16.9 0.48", "Ga 12 (4 O) 3.97 15.8 15.1 15.2 15.9 0.56", "Ga 15 (4 O) 3.97 7.4 8.9 8.9 9.5 0.85"]}, "run_times": ["r²SCAN ground state, with core levels and field gradients, in VASP, 2 runs (156 atoms): 616 to 739 s each on 16 vCPUs (AMD EPYC, Intel Xeon).", "LAK ground state, with core levels and field gradients, in VASP (156 atoms): 681 s on 16 vCPUs (Intel Xeon).", "HSE06 ground state, with core levels and field gradients, in VASP (156 atoms): 3,443 s on 16 vCPUs (Intel Xeon)."]}